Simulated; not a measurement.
{"formula": "SrBiO3", "space_group": "R-3", "property": "orbital make-up of the electronic states", "method": {"name": "r²SCAN, with Löwdin's projections of the states", "program": "our DFT code", "known_error": "In our tests on 61 crystals, our DFT code and VASP agreed within 0.05 eV on a centre and 1 point on a share nine times in ten, but another choice of orbitals often changes a share by 10 to 60% of itself, and typically moves a centre by 0.1 eV, or by 0.3 for an early metal's d and 0.7 for a metal's p."}, "notes": ["Our DFT code projects the states on free atoms' orbitals, made orthogonal by Löwdin's method, and our own script averages over energy, so counts and shares are approximate.", "A shell's centre is the mean energy of the middle 80% of its filled states, over all its element's atoms, and its marks are the means around their 10% and 90% points. Its count includes its share of the bonds, so a formally empty shell has one too.", "What a shell has below the lowest energy that is counted, as in the 2s bands of N, O and F, is left out, so its count can be short.", "Energies are from the Fermi level, and states are counted down to −12 eV, or −17 for Bi 6s. A shell may have gaps between its marks, so its centre is a mean and needn't be a level. Weight in a distant band can pull a mark far out, and the centre too.", "Densities of states are of both spins, and are converged to about 5%, except beside narrow peaks and in dips. Those at the Fermi level are averaged over about 0.1 eV, so beside a steep edge they take in its tail.", "The rest of the states lies in shells that aren't named, such as most elements' outer s, or in no orbital, as between the atoms. Most metals' empty p shells aren't projected on, so their neighbours' counts and shares take in part of that weight.", "The empty d shell of Sr is projected on for the shares, and not for the counts.", "The d shell of Sr is wide enough to take in part of the neighbours' states, so its weight at the Fermi level can be too high.", "These states are calculated without spin–orbit coupling, which would split Bi 6p."], "caution": "The crystal's structure or ground state is in some doubt; see the notes after the results.", "values": {"filled_shells": {"Bi 6s": {"electrons_per_atom": 1.5, "centre_eV": -9.29, "lower_mark_eV": -10.9, "upper_mark_eV": -1.5}, "Bi 6p": {"electrons_per_atom": 1.2, "centre_eV": -4.82, "lower_mark_eV": -5.5, "upper_mark_eV": -3.6}, "O 2p": {"electrons_per_atom": 5.1, "centre_eV": -3.17, "lower_mark_eV": -5.5, "upper_mark_eV": -2.0}}, "states_at_the_fermi_level_per_eV_per_atom": 0.073, "mean_states_per_eV_per_atom_in_ranges_from_the_fermi_level": {"−1.5 to 0 eV": 0.13, "−0.3 to 0 eV": 0.22, "0 to 0.3 eV": 0.27, "0 to 1.5 eV": 0.13}, "shares_at_the_fermi_level_percent": {"O 2p": 66, "Bi 6s": 25, "Sr 4d": 4, "Bi 6p": 1, "the rest": 4}, "states_at_the_fermi_level_per_eV_per_atom_of_its_element": {"Sr 4d": 0.014, "Bi 6s": 0.091, "Bi 6p": 0.005, "O 2p": 0.08}}, "structure": {"cell": {"a": 6.039, "c": 15.796}, "sites": [["Sr", "6c", 0, 0, 0.1332], ["Bi", "6c", 0, 0, 0.35], ["O", "18f", 0.0301, 0.3002, 0.2584]], "relaxed_in": "r²SCAN", "starting_structure": "a calculated one from the Open Quantum Materials Database"}, "ground_state": {"method": "r²SCAN", "program": "our DFT code", "energy_above_hull_meV_per_atom": 93, "magnetic_order": "none"}, "notes_on_the_results": {"notes": ["Within 1.5 eV of the Fermi level the density of states, per eV and atom and averaged over about 0.1 eV, is highest (0.45) at +0.30 eV. It stays above half of that from +0.12 to +0.58 eV. Within 1.5 eV of the Fermi level it is lowest (0.000) at the upper end of that range.", "The remaining notes are on the crystal's structure and ground state.", "The crystal lies 93 meV per atom above another structure of this formula, a measured one (COD 1008815) in space group P2_1/c.", "The ground state's bands, in r²SCAN, touch or overlap only slightly, and that functional can close a real gap."]}, "run_times": {"this_property": ["Our DFT code, r²SCAN single point with density of states, 2 runs (10 atoms, 6×6×6 k-mesh, 13×13×13 k-mesh for the density of states): 18 to 19 s each on 16 vCPUs (AMD EPYC).", "Of these, the runs added for the analysis of the shells (methods run: r²SCAN) used 5.1 vCPU-minutes.", "Of these, the runs added for the analysis of the Fermi level (methods run: r²SCAN) used 4.8 vCPU-minutes.", "A calculation may also rest on runs that weren't added for it."]}}